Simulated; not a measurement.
{"reaction": "ZrCl(NH2)3 → ZrCl(NH2)2 + NH2", "what": "Loss of NH2 from triamidochlorozirconium as a radical, in the gas", "ligands": {"NH2": "amido"}, "about": "Each species is calculated as one uncharged molecule in vacuum, in its lowest form found, whatever its form in a real solid, liquid or vapour. Molecules are chosen to fill series, and some have never been made.", "series": ["Loss of NH2 from MCl(NH2)3 as a radical, in the gas", "Loss of X from ZrClX3 as a radical, in the gas", "Loss of NH2 from Zr(NH2)3Z as a radical, in the gas", "Loss of NH2 from Zr(NH2)ₙCl₄₋ₙ as a radical, in the gas"], "method": {"program": "The DFT code, in Gaussian basis sets, with all electrons and scalar relativity (X2C).", "structures": "Shapes, conformers and spins were searched with the learned potential OrbMol-v2. The lowest few of each spin were then relaxed in PBE0-D3(BJ), which also gave the harmonic vibrations. That used x2c-TZVPPall on C and H, and the energies' basis on other atoms.", "energies": "Single points on those structures, each with a search for lower electronic states, in x2c-TZVPPall (quadruple zeta from K on) with added diffuse functions, and with no counterpoise correction. Open shells are unrestricted, and so is a singlet where that lowers it. Each species has the spin that is lowest in ωB97M-V, which is the main method. ωB97M(2) is a double hybrid. Its second-order term can fail badly for a partly filled d shell, above all in the first row.", "CCSD(T)": "On restricted Hartree–Fock orbitals, in x2c-TZVPPall, plus MP2's change on going to x2c-QZVPPall with added diffuse functions. Hf to Hg instead have cc-pwCVTZ-PP and cc-pwCVQZ-PP, with core potentials. The valence is correlated, with any shells just under it, and the rest is frozen. It isn't extrapolated to a complete basis.", "thermal_terms": "An ideal gas at 1 bar, of rigid rotors with PBE0-D3(BJ)'s unscaled harmonic vibrations. The entropy of modes under about 100 cm⁻¹ is damped by Grimme's formula. Only one conformer counts, so entropies and free energies of floppy molecules are rough. All the methods share these terms, and the spin–orbit shift.", "charges_and_bond_orders": "Intrinsic charges and spin populations come from the DFT code's own form of intrinsic atomic orbitals, and bond orders are Wiberg–Mayer indices in similar orbitals.", "spin_orbit_coupling": "Its shift is that of self-consistent two-component PBE0, in a triple-zeta basis with spin–orbit core potentials on heavy atoms. A light degenerate radical has its first-order lowering instead, and a free F, Cl or Br atom has its hydride's shift plus that lowering (an atom's from the DFT code's built-in PBE atom)."}, "check_against_measurements": "This reaction counts as unchecked, as the check had too few cases like it. On 30 measured transition metals' bond enthalpies (nearly all to F, Cl or methyl, and none of them to Zr or Hf), ωB97M-V is off by a mean of 18 kJ/mol (4.8%), and passes the marks that were set beforehand.", "check_of_the_search": "Of 139 random reactions that were searched again, with 2.5 times the effort and other random starts, 0 of 263 species and 2 of 32 saddles came out over 4 kJ/mol lower. The largest fall in a barrier was 41 kJ/mol (13%). The reaction enthalpies moved by a mean of 0.1 kJ/mol (0.04%). That leaves out 1 whose repeat hadn't ended.", "products_less_reactants": {"enthalpy_at_298_K_kJ_per_mol": {"ωB97M-V": 418.0, "PBE0-D3(BJ)": 404.8, "r²SCAN-D4": 398.4, "ωB97M(2)": 418.2, "CCSD(T)": 414.6}, "agreement": "The 5 values agree on its sign. They span 20 kJ/mol, or 5% of ωB97M-V's.", "its_parts_kJ_per_mol": {"ωB97M-V electronic energy": 429.9, "spin–orbit shift": -0.1, "PBE0-D3(BJ) zero-point energy": -16.2, "heating to 298 K": 4.4}, "PBE0-D3(BJ)_entropy_at_298_K_J_per_mol_K": 162, "ωB97M-V_Gibbs_energy_at_1_bar_kJ_per_mol": {"298 K": 370, "500 K": 338, "700 K": 307}, "D3(BJ)_dispersion's_part_of_PBE0's_value_kJ_per_mol": 6.9}, "the_broken_bond_in_PBE0-D3(BJ)": {"ligand": "NH2", "distances_Å": {"Zr–N": 2.025}, "bond_order": 1.08, "relaxed_force_constant_N_per_m": 311, "ligand's_intrinsic_charge_e": -0.33, "ligand's_Bader_charge_e": -0.58, "electronic_energy_to_part_the_unrelaxed_fragments_kJ_per_mol": 444, "their_relaxation_afterwards_kJ_per_mol": {"the rest": -26, "the ligand": -2}}, "ceilings_on_the_rate": {"method": "A rough ceiling, as no path was searched: the equilibrium constant, times the rate at which the two products would rejoin if every collision of hard spheres 5 Å across did so, and at most kT/h. A barrier to rejoining, a change of spin or the need to line up makes the real rate lower, perhaps by powers of ten. It's the forward rate alone, in the high-pressure limit, so a small molecule at a reactor's pressure can be far slower, and a surface far faster. The rates aren't checked against measurements, and an error of 10 kJ/mol changes one 8-fold at 300 °C. The methods share their entropies, whose error can be tenfold too, and isn't in the spread.", "200 °C": {"log10_of_the_rate_per_s": {"ωB97M-V": -27.7, "PBE0-D3(BJ)": -26.3, "r²SCAN-D4": -25.6, "ωB97M(2)": -27.8, "CCSD(T)": -27.4}, "spread_across_methods_in_powers_of_ten": 2.2, "in_ωB97M-V": {"set_by": "the products' parting", "ΔH_kJ_per_mol": 417, "log10_of_the_prefactor_of_exp(−ΔH/RT)_per_s": 18.3}}, "300 °C": {"log10_of_the_rate_per_s": {"ωB97M-V": -19.8, "PBE0-D3(BJ)": -18.6, "r²SCAN-D4": -18.0, "ωB97M(2)": -19.8, "CCSD(T)": -19.5}, "spread_across_methods_in_powers_of_ten": 1.8, "in_ωB97M-V": {"set_by": "the products' parting", "ΔH_kJ_per_mol": 416, "log10_of_the_prefactor_of_exp(−ΔH/RT)_per_s": 18.1}}, "400 °C": {"log10_of_the_rate_per_s": {"ωB97M-V": -14.2, "PBE0-D3(BJ)": -13.2, "r²SCAN-D4": -12.7, "ωB97M(2)": -14.2, "CCSD(T)": -13.9}, "spread_across_methods_in_powers_of_ten": 1.5, "in_ωB97M-V": {"set_by": "the products' parting", "ΔH_kJ_per_mol": 414, "log10_of_the_prefactor_of_exp(−ΔH/RT)_per_s": 17.9}}}, "species": [{"species": "ZrCl(NH2)3", "name": "triamidochlorozirconium", "formula": "H6ClN3Zr", "spin": "singlet", "starts_relaxed": {"by the learned potential": 32, "by DFT, until clearly higher": 2}, "in_PBE0-D3(BJ)": {"bonds_to_the_centre": [{"ligand": "Cl", "count": 1, "distances_Å": {"Zr–Cl": 2.391}, "bond_order": 0.86, "relaxed_force_constant_N_per_m": 196, "ligand's_intrinsic_charge_e": -0.46}, {"ligand": "NH2", "count": 3, "distances_Å": {"Zr–N": 2.024}, "bond_order": 1.08, "relaxed_force_constant_N_per_m": 311, "ligand's_intrinsic_charge_e": -0.33}], "angles_degrees": {"Cl–Zr–N": [112], "N–Zr–N": [107]}, "centre's_charge_e": {"intrinsic": 1.46, "Bader": 2.45}, "dipole_moment_D": 2.86, "highest_filled_level_eV": -7.42, "orbital_gap_eV": 6.86, "zero_point_energy_kJ_per_mol": 196.8, "entropy_at_298_K_J_per_mol_K": 394, "strongest_harmonic_infrared_bands_[cm⁻¹,km/mol]": [[460, 207], [492, 229], [640, 399], [1533, 130], [3560, 125]], "atoms_Å": "Zr 0.000 0.000 0.000; Cl -1.648 1.692 0.376; N 0.461 -0.997 1.701; H 1.385 -1.152 2.078; H -0.220 -1.329 2.370; N -0.630 -1.381 -1.340; H -0.632 -2.383 -1.217; H -1.090 -1.161 -2.213; N 1.728 0.773 -0.718; H 2.176 1.603 -0.353; H 2.229 0.472 -1.542"}}, {"species": "ZrCl(NH2)2", "name": "diamidochlorozirconium", "formula": "H4ClN2Zr", "spin": "doublet", "⟨S²⟩_in_ωB97M-V": 0.752, "starts_relaxed": {"by the learned potential": 32, "by DFT, until clearly higher": 5}, "in_PBE0-D3(BJ)": {"bonds_to_the_centre": [{"ligand": "Cl", "count": 1, "distances_Å": {"Zr–Cl": 2.369}, "bond_order": 0.94, "relaxed_force_constant_N_per_m": 205, "ligand's_intrinsic_charge_e": -0.43}, {"ligand": "NH2", "count": 2, "distances_Å": {"Zr–N": 2.018}, "bond_order": 1.13, "relaxed_force_constant_N_per_m": 313, "ligand's_intrinsic_charge_e": -0.32}], "angles_degrees": {"Cl–Zr–N": [122], "N–Zr–N": [116]}, "centre's_charge_e": {"intrinsic": 1.08, "Bader": 1.91}, "centre's_intrinsic_spin_population": 1.06, "dipole_moment_D": 3.22, "highest_filled_level_eV": -4.73, "orbital_gap_eV": 3.33, "zero_point_energy_kJ_per_mol": 130.1, "entropy_at_298_K_J_per_mol_K": 361, "strongest_harmonic_infrared_bands_[cm⁻¹,km/mol]": [[487, 196], [630, 94], [648, 174], [1537, 85], [3550, 93]], "atoms_Å": "Zr 0.000 0.000 0.000; Cl -0.529 -2.266 0.445; N 1.205 0.536 -1.527; H 1.659 -0.078 -2.191; H 1.460 1.487 -1.760; N -0.730 1.504 1.129; H -1.343 1.422 1.930; H -0.541 2.488 0.984"}}, {"species": "NH2", "name": "aminyl radical", "formula": "H2N", "smiles": "[NH2]", "spin": "doublet", "⟨S²⟩_in_ωB97M-V": 0.753}], "run_times": ["search over shapes, conformers and spins, with the learned potential OrbMol-v2, 3 runs (3 to 11 atoms): 13 to 70 s each on 4 vCPUs (AMD EPYC).", "PBE0-D3(BJ) relaxations and vibrations, in the DFT code, 3 runs (3 to 11 atoms): 11 to 790 s each on 4 vCPUs (AMD EPYC).", "single points in four functionals, with PBE0's charges and bond orders, in the DFT code, 3 runs (3 to 11 atoms): 13 to 136 s each on 4 vCPUs (AMD EPYC).", "PBE0 single points without and with spin–orbit coupling, in the DFT code, 3 runs (3 to 11 atoms): 6 to 61 s each on 4 vCPUs (AMD EPYC).", "CCSD(T) in a triple-zeta basis, and MP2 in a quadruple-zeta one, in the DFT code (11 atoms): 64 s on 16 vCPUs (AMD EPYC).", "CCSD(T) in a triple-zeta basis, and MP2 in a quadruple-zeta one, in the DFT code (8 atoms): 191 s on 8 vCPUs (AMD EPYC).", "CCSD(T) in a triple-zeta basis, and MP2 in a quadruple-zeta one, in the DFT code (3 atoms): 6 s on 4 vCPUs (AMD EPYC).", "PBE0-D3(BJ) single points of the two unrelaxed fragments, in the DFT code (8 atoms): 16 s on 4 vCPUs (AMD EPYC)."]}